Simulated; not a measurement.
{"formula": "SbAsP2", "space_group": "Cm", "property": "phonon spectrum", "method": {"name": "harmonic phonons by finite displacements in r²SCAN+rVV10", "program": "The DFT code for the forces and phonopy 4.13 for the interpolation, with our own scripts for the force constants and sums", "known_error": "In our tests of r²SCAN on insulators without moments, the highest optical frequency at Γ, without any longitudinal shift, was typically 1.3% from the measured one (91 crystals) and the entropy at 298 K 1.2% (62), with nine in ten within about 6 and 4%, but one soft polar mode was 30% too low."}, "notes": ["The force constants are from frozen waves at 6 distinct wavevectors, on a superlattice that is at least 7 Å across.", "The LO–TO splitting is from Born charges and ε∞ found by perturbation theory with r²SCAN.", "The optical frequencies at Γ are without the shift of the longitudinal modes.", "The sums over the modes are given whether or not the crystal survives to each temperature, and leave out anharmonicity and thermal expansion.", "An instability between the calculated wavevectors could be missed, as could a weak one to a uniform strain.", "The Debye temperature is that of a Debye spectrum with the same mean frequency, and can lie far from the usual one, which rests on the sound waves.", "The dispersion's lines are in the reciprocal axes of the conventional cell, and run from Γ up to the wave that doubles the primitive cell. A point with * is interpolated, which is least sure for the lowest branches, and can make a real mode imaginary. At ζ = 0 the longitudinal modes have their shift for that direction. On a superlattice under 10 Å across, a low mode with * can be off by half or more, as one was in our test of HfVGe.", "Wavevectors q are in the reciprocal axes of the conventional cell.", "The values leave out spin–orbit coupling."], "caution": "Some of these results are doubtful; see the notes after them.", "values": {"has_imaginary_modes": false, "highest_frequency_cm-1": 442, "optical_frequencies_at_gamma_cm-1": [104, 109, 125, 188, 284, 306, 317, 343, 436], "highest_longitudinal_frequency_at_gamma_cm-1": 437, "frequencies_at_zone_boundary_cm-1": {"q = (1, 0, 0)": [28, 34, 61, 102, 115, 128, 192, 286, 307, 316, 342, 434], "q = (0, 0, 1/2)": [46, 53, 76, 91, 108, 134, 213, 283, 315, 320, 340, 442], "q = (1, 0, 1/2)": [50, 57, 74, 90, 117, 140, 207, 284, 317, 321, 344, 440], "q = (1/2, 1/2, 1/2)": [66, 78, 86, 113, 135, 157, 186, 270, 280, 302, 335, 429], "q = (1/2, 1/2, 0)": [72, 95, 100, 132, 135, 173, 192, 272, 290, 302, 341, 435]}, "dispersion_cm-1": {"(ζ, 0, 0)": {"ζ = 0": [0, 0, 0, 104, 111, 125, 188, 284, 306, 317, 344, 436], "ζ = 1/4*": [10, 13, 23, 104, 112, 125, 189, 284, 306, 316, 343, 436], "ζ = 1/2*": [19, 24, 43, 103, 115, 125, 190, 285, 307, 316, 343, 435], "ζ = 3/4*": [25, 32, 56, 103, 115, 127, 191, 285, 307, 316, 342, 434], "ζ = 1": [28, 34, 61, 102, 115, 128, 192, 286, 307, 316, 342, 434]}, "(0, ζ, 0)": {"ζ = 0": [0, 0, 0, 105, 109, 125, 188, 285, 308, 317, 343, 436], "ζ = 1/4*": [42, 53, 90, 112, 121, 153, 188, 294, 303, 310, 326, 436], "ζ = 1/2*": [72, 95, 100, 133, 134, 173, 192, 272, 290, 302, 341, 435], "ζ = 3/4*": [54, 66, 91, 111, 121, 158, 191, 295, 302, 310, 326, 434], "ζ = 1": [28, 34, 61, 102, 115, 128, 192, 286, 307, 316, 342, 434]}, "(0, 0, ζ)": {"ζ = 0": [0, 0, 0, 104, 109, 126, 188, 284, 306, 318, 343, 436], "ζ = 1/8*": [19, 24, 25, 103, 107, 127, 193, 283, 308, 318, 343, 437], "ζ = 1/4*": [35, 41, 48, 101, 104, 130, 202, 283, 311, 319, 342, 439], "ζ = 3/8*": [44, 50, 67, 96, 107, 133, 210, 283, 314, 319, 340, 441], "ζ = 1/2": [46, 53, 76, 91, 108, 134, 213, 283, 315, 320, 340, 442]}}, "density_of_states": {"bin_width_cm-1": 25, "percent_of_modes": [1, 6, 10, 9, 11, 10, 4, 7, 2, 0, 1, 12, 13, 8, 0, 0, 0, 8]}, "mean_frequency_cm-1": 203, "mean_frequency_by_element_cm-1": {"Sb": 114, "As": 151, "P": 273}, "debye_temperature_of_the_mean_frequency_K": 389, "widest_gap_cm-1": 85, "branch_groups": [{"branches": 6, "range_cm-1": [0, 174], "kinetic_energy_percent": {"Sb": 41, "As": 32, "P": 27}}, {"branches": 1, "range_cm-1": [186, 213], "kinetic_energy_percent": {"As": 63, "Sb": 28}}, {"branches": 4, "range_cm-1": [270, 344], "kinetic_energy_percent": {"P": 83, "As": 11}}, {"branches": 1, "range_cm-1": [429, 442], "kinetic_energy_percent": {"P": 100}}], "zero_point_energy_meV_per_atom": 37.7, "vibrational_free_energy_meV_per_atom": {"50 K": 37, "100 K": 33, "200 K": 14, "298 K": -15, "600 K": -144, "1000 K": -375}, "vibrational_entropy_J_per_K_mol_atoms": {"50 K": 4.5, "100 K": 11.8, "200 K": 23.7, "298 K": 32.3, "600 K": 48.8, "1000 K": 61.3}, "isochoric_heat_capacity_J_per_K_mol_atoms": {"50 K": 7.3, "100 K": 13.8, "200 K": 20.3, "298 K": 22.6, "600 K": 24.3, "1000 K": 24.7}, "isochoric_specific_heat_at_298_K_J_per_g_K": 0.349, "mean_on_site_force_constant_N_per_m": {"Sb": 133, "As": 129, "P": 160}, "rms_displacement_along_one_axis_at_298_K_Å": {"Sb": 0.116, "As": 0.118, "P": 0.12}, "rms_displacement_along_one_axis_at_0_K_Å": {"Sb": 0.042, "As": 0.046, "P": 0.054}, "rms_displacement_by_axis_at_298_K_Å": {"Sb": {"a": 0.116, "b": 0.096, "c": 0.132}, "As": {"a": 0.112, "b": 0.101, "c": 0.137}, "P": {"a": 0.128, "b": 0.098, "c": 0.131}}}, "structure": {"cell": {"a": 11.224, "b": 3.666, "c": 4.533, "beta": 91.51}, "sites": [["Sb", "2a", 0, 0, 0], ["As", "2a", 0.2317, 0, 0.1912], ["P", "2a", 0.5307, 0, 0.6198], ["P", "2a", 0.7229, 0, 0.5332]], "relaxed_in": "r²SCAN+rVV10", "starting_structure": "a calculated one from the Alexandria database"}, "ground_state": {"method": "r²SCAN+rVV10", "program": "dft", "energy_above_hull_meV_per_atom": 69, "magnetic_order": "none"}, "notes_on_the_results": {"notes": ["The zone's boundary is listed only where a wave doubles the cell. The softest mode there has 50% of its kinetic energy on Sb, 27% on As and 23% on P, and moves the atoms mostly along c.", "The displacements are rough, since they rest on long waves that slide layers, chains or molecules past one another.", "The remaining notes are on the crystal's structure and ground state.", "In r²SCAN+rVV10, a gap as narrow as this crystal's is often half the real one, or less."]}, "run_times": {"this_property": ["r²SCAN+rVV10 single point, 17 runs (4 atoms, 576 k-points): 26 to 40 s each on 4 vCPUs (Intel Xeon), summing to 10 min.", "r²SCAN+rVV10 single point, 48 runs (8 atoms, 288 k-points): 7 to 34 s each on 16 vCPUs, summing to 13 min.", "r²SCAN DFPT permittivity and Born charges with their ground state (4 atoms, 400 k-points, 3,840-point k-mesh for the density and further k-points of its own for the field's response): 2.8 min on 16 vCPUs (Intel Xeon).", "phonopy, phonon spectrum and thermal properties from given force constants (4 atoms): 2 s on 4 vCPUs (AMD EPYC).", "phonopy, phonon density of states from given force constants (4 atoms): 2 s on 4 vCPUs (AMD EPYC).", "phonopy, phonon dispersion from given force constants (4 atoms): 2 s on 4 vCPUs (AMD EPYC).", "Together these used 4.9 vCPU-hours."]}}